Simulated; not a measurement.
{"material": "CuSe2", "space_group": "Pnnm (58)", "method": "Plane-wave PAW DFT in our DFT code, on a perfect, fully ordered crystal, which may really be disordered, or stable only at another pressure or temperature. The main method, r²SCAN, relaxed it at 0 K within its space group, and searched its primitive cell for a lower electronic or magnetic state. Its Fermi surface is in r²SCAN, PBEsol, LAK (the meta-GGA of Lebeda, Aschebrock and Kümmel), HSE06 and r²SCAN with spin–orbit coupling, all from that structure and any moments, with no further search. Spin–orbit coupling is left out unless it's named. The interpolated bands were cut into sheets at a row of energies, for a thermal mean at 295 K, and Chambers's formula was summed over the electrons' semiclassical orbits on them, without magnetic breakdown. Except in any section on phonons, the scattering isn't calculated. Every state is assumed to have either the same mean free path λ or the same relaxation time, whose size then cancels from the weak-field Hall coefficient.", "definitions": "The Hall tensor R is that of E = (R B) × J, and is negative for electrons. Its mean is a third of its trace. The Hall density is 1/|eR|, from that mean, and counts the carriers only for a single round pocket. ρλ is the resistivity times an equal path, and its mean is that of the mean conductivity. The Hall mobility is the size of the mean R over the mean resistivity, so in an anisotropic metal it mixes directions. It's left out where the anisotropy is extreme, or puts it above the mobility for every choice of axes. The ballistic conductance is per area of the named plane. x lies along a, y in the plane of a and b, and z at right angles to both.", "tests": "Our tests, as shares of a Hall tensor's largest component (or of 0.5e-10 m³/C, if that is more), for assumed scattering: in the main method, finer meshes and sheets moved about 4,000 metals' tensors at 0 K by a median 0.3%, about one in 100 by over 10%, and the worst by 56%. Our own sum over the triangles stands in for the orbits where the usual sheets failed, where ρλ differs over tenfold between directions, or where the tensors at 0 and 295 K lie very far apart. In PBEsol, VASP with BoltzTraP2 repeated 131 cells of up to 8 atoms within a median 2.5% for equal paths and 5% for equal times, though a tenth were over about 20% off, and the worst 73%. The finer settings moved the mean transverse magnetoresistance at 100 T nm by a median 0.3% of itself and up to 20%, where it's over 0.001%. HSE06's k-mesh is twice as coarse as the others', and neither it nor the phonons' meshes were tested.", "lab_check": "Our Hall coefficients missed their lab check, which was fixed beforehand for equal paths. In 15 nonmagnetic compounds at room temperature, two of them silicides and none an aluminide, the main method's differed from the measured ones by a median 59%, with one sign wrong, and 5 of 14 elements' signs were wrong too. For equal times the compounds' differed by 57%, with no sign wrong. With the phonons' own scattering they differed by 39%, with no sign wrong, in the 14 that gave a value. Most of the measurements are of films or were read off figures, and three doubtful ones were left out. Other studies of three of our worst misses, which we looked for only afterwards, differ from those used by up to tenfold and lie nearer to ours, so these figures may overstate our errors up to twofold.", "series": ["The Cu–Se system: Hall coefficients"], "doubts": ["Some of these results are doubtful; see the notes after them."], "with_the_phonons'_scattering": "Its phonons weren't calculated, so its stability is unchecked too.", "Hall_coefficient_at_295_K_for_assumed_scattering_1e-10_m3_C": {"r²SCAN": {"equal_mean_free_paths": {"field along a": 1.18, "field along b": 1.81, "field along c": 3.35, "mean": 2.12}, "equal_relaxation_times": {"field along a": 1.52, "field along b": 2.5, "field along c": 3.6, "mean": 2.54}}, "PBEsol": {"equal_mean_free_paths": {"field along a": 1.11, "field along b": 1.78, "field along c": 3.33, "mean": 2.07}, "equal_relaxation_times": {"field along a": 1.46, "field along b": 2.43, "field along c": 3.51, "mean": 2.47}}, "LAK": {"equal_mean_free_paths": {"field along a": 1.18, "field along b": 1.85, "field along c": 3.33, "mean": 2.12}, "equal_relaxation_times": {"field along a": 1.54, "field along b": 2.56, "field along c": 3.62, "mean": 2.58}}, "HSE06": {"equal_mean_free_paths": {"field along a": 1.28, "field along b": 1.78, "field along c": 3.44, "mean": 2.17}, "equal_relaxation_times": {"field along a": 1.65, "field along b": 2.27, "field along c": 3.68, "mean": 2.53}}, "r²SCAN with spin–orbit coupling": {"equal_mean_free_paths": {"field along a": 0.82, "field along b": 1.93, "field along c": 3.24, "mean": 2.0}, "equal_relaxation_times": {"field along a": 1.43, "field along b": 2.54, "field along c": 3.46, "mean": 2.48}}}, "its_mean_for_equal_paths": {"sign": "All 5 methods with a value have it positive, though they share that assumption.", "range_across_methods_1e-10_m3_C": 0.17, "as_percent_of_their_mean_size": 8.1}, "from_that_mean": {"r²SCAN": {"sign": "as of holes", "Hall_density_1e22_per_cm3": 2.95, "Hall_density_per_atom": 0.577, "Hall_mobility_for_each_nm_of_path_cm2_V_s": 1.56}, "PBEsol": {"sign": "as of holes", "Hall_density_1e22_per_cm3": 3.01, "Hall_density_per_atom": 0.589, "Hall_mobility_for_each_nm_of_path_cm2_V_s": 1.54}, "LAK": {"sign": "as of holes", "Hall_density_1e22_per_cm3": 2.95, "Hall_density_per_atom": 0.576, "Hall_mobility_for_each_nm_of_path_cm2_V_s": 1.55}, "HSE06": {"sign": "as of holes", "Hall_density_1e22_per_cm3": 2.88, "Hall_density_per_atom": 0.563, "Hall_mobility_for_each_nm_of_path_cm2_V_s": 1.6}, "r²SCAN with spin–orbit coupling": {"sign": "as of holes", "Hall_density_1e22_per_cm3": 3.13, "Hall_density_per_atom": 0.611, "Hall_mobility_for_each_nm_of_path_cm2_V_s": 1.45}}, "by_band_in_r²SCAN_for_equal_paths": {"about": "The bands near the Fermi level, upwards in energy, but for those with next to no part. Two that a screw axis sticks together on a face of the zone count as one.", "bands": [{"percent_of_the_conductivity": 11.4, "part_of_the_mean_Hall_coefficient_1e-10_m3_C": 0.836}, {"percent_of_the_conductivity": 88.6, "part_of_the_mean_Hall_coefficient_1e-10_m3_C": 1.28}]}, "magnetoresistance": {"about": "The rise of the resistivity in a field, in % and to no finer than 0.001, for equal paths. It depends only on the field times the path. A mean is over fields and currents along x, y and z. These values have no lab check.", "transverse_mean": {"r²SCAN": {"100 T nm": 0.34, "1000 T nm": 13.0}, "PBEsol": {"100 T nm": 0.36, "1000 T nm": 13.0}, "LAK": {"100 T nm": 0.33, "1000 T nm": 12.0}, "HSE06": {"100 T nm": 0.33, "1000 T nm": 12.0}, "r²SCAN with spin–orbit coupling": {"100 T nm": 0.62, "1000 T nm": 18.0}}, "longitudinal_mean": {"r²SCAN": {"100 T nm": 0.22, "1000 T nm": 7.2}, "PBEsol": {"100 T nm": 0.23, "1000 T nm": 7.6}, "LAK": {"100 T nm": 0.22, "1000 T nm": 7.1}, "HSE06": {"100 T nm": 0.23, "1000 T nm": 7.1}, "r²SCAN with spin–orbit coupling": {"100 T nm": 0.2, "1000 T nm": 6.8}}, "in_r²SCAN_at_100_T_nm": {"field along x": {"current along x": 0.14, "current along y": 0.38, "current along z": 0.34}, "field along y": {"current along x": 0.16, "current along y": 0.22, "current along z": 0.51}, "field along z": {"current along x": 0.18, "current along y": 0.45, "current along z": 0.32}}}, "Fermi_surface": {"r²SCAN": {"rho_lambda_1e-16_ohm_m2": {"along a": 11.2, "along b": 15.9, "along c": 14.4, "mean": 13.6}, "mean_speed_1e5_m_s": 6.11, "ballistic_conductance_1e15_S_m2": {"(001)": 0.525, "(100)": 0.613, "(010)": 0.456, "(110)": 0.587, "(101)": 0.555, "(011)": 0.532, "(111)": 0.563}}, "PBEsol": {"rho_lambda_1e-16_ohm_m2": {"along a": 11.3, "along b": 15.7, "along c": 14.0, "mean": 13.4}, "mean_speed_1e5_m_s": 6.08, "ballistic_conductance_1e15_S_m2": {"(001)": 0.534, "(100)": 0.612, "(010)": 0.464, "(110)": 0.589, "(101)": 0.563, "(011)": 0.541, "(111)": 0.57}}, "LAK": {"rho_lambda_1e-16_ohm_m2": {"along a": 11.2, "along b": 16.0, "along c": 14.7, "mean": 13.6}, "mean_speed_1e5_m_s": 5.96, "ballistic_conductance_1e15_S_m2": {"(001)": 0.517, "(100)": 0.613, "(010)": 0.453, "(110)": 0.587, "(101)": 0.55, "(011)": 0.525, "(111)": 0.557}}, "HSE06": {"rho_lambda_1e-16_ohm_m2": {"along a": 11.1, "along b": 16.3, "along c": 14.3, "mean": 13.6}, "mean_speed_1e5_m_s": 7.28, "ballistic_conductance_1e15_S_m2": {"(001)": 0.523, "(100)": 0.616, "(010)": 0.445, "(110)": 0.586, "(101)": 0.558, "(011)": 0.532, "(111)": 0.564}}, "r²SCAN with spin–orbit coupling": {"rho_lambda_1e-16_ohm_m2": {"along a": 11.6, "along b": 16.1, "along c": 14.5, "mean": 13.8}, "mean_speed_1e5_m_s": 6.0, "ballistic_conductance_1e15_S_m2": {"(001)": 0.518, "(100)": 0.596, "(010)": 0.447, "(110)": 0.576, "(101)": 0.548, "(011)": 0.524, "(111)": 0.553}}}, "at_0_K": {"Hall_coefficient_1e-10_m3_C": {"r²SCAN": {"equal_mean_free_paths": {"field along a": 1.2, "field along b": 1.81, "field along c": 3.42, "mean": 2.14}, "equal_relaxation_times": {"field along a": 1.52, "field along b": 2.49, "field along c": 3.62, "mean": 2.54}}}, "largest_change_of_a_component_with_finer_meshes_and_sheets_in_r²SCAN": {"equal_mean_free_paths": {"1e-10_m3_C": 0.003, "percent_of_the_largest_component": 0.1}, "equal_relaxation_times": {"1e-10_m3_C": 0.004, "percent_of_the_largest_component": 0.1}}}, "copper_calculated_likewise": {"Hall_coefficient_at_295_K_1e-10_m3_C": {"with_the_phonons'_scattering": {"r²SCAN": -0.399, "PBEsol": -0.389, "RPBE": -0.477}, "equal_mean_free_paths": {"r²SCAN": -0.357, "PBEsol": -0.358, "LAK": -0.35, "HSE06": -0.375}, "equal_relaxation_times": {"r²SCAN": -0.452, "PBEsol": -0.453, "LAK": -0.444, "HSE06": -0.472}}, "transverse_magnetoresistance_at_100_T_nm_percent": {"r²SCAN": 0.027, "PBEsol": 0.027, "LAK": 0.027, "HSE06": 0.028}}, "structure_in_r²SCAN": {"conventional_cell": {"lengths_A": [5.0268, 6.1899, 3.7727], "angles_deg": [90.0, 90.0, 90.0]}, "primitive_vectors_A": [[5.0268, 0.0, 0.0], [0.0, 6.1899, 0.0], [0.0, 0.0, 3.7727]], "fractional_sites": [["Cu", 0.0, 0.0, 0.0], ["Cu", 0.5, 0.5, 0.5], ["Se", 0.1857, 0.386, 0.0], ["Se", 0.8143, 0.614, 0.0], ["Se", 0.3143, 0.886, 0.5], ["Se", 0.6857, 0.114, 0.5]]}, "notes_on_the_results": {"doubts": ["In HSE06 the program warned of a possible lower state, with a gap or unpaired spins, though true metals can get that warning too. None was searched for."]}, "run_times": ["r²SCAN relaxation of the crystal, with a search for lower electronic states, in our DFT code (6 atoms): 60 s on 32 vCPUs (AMD EPYC).", "r²SCAN Fermi sheets at 295 K, with their orbits in a magnetic field, in our DFT code (6 atoms): 175 s on 16 vCPUs (AMD EPYC 9755).", "r²SCAN Fermi sheets at 0 K, with their orbits in a magnetic field, in our DFT code, 2 runs (6 atoms): 28 to 53 s each on 16 vCPUs (Intel Xeon).", "PBEsol Fermi sheets at 295 K, with their orbits in a magnetic field, in our DFT code (6 atoms): 54 s on 16 vCPUs (AMD EPYC).", "LAK Fermi sheets at 295 K, with their orbits in a magnetic field, in our DFT code (6 atoms): 56 s on 16 vCPUs (AMD EPYC).", "HSE06 Fermi sheets at 295 K, with their orbits in a magnetic field, in our DFT code (6 atoms): 230 s on 16 vCPUs (AMD EPYC 9755).", "r²SCAN with spin–orbit coupling Fermi sheets at 295 K, with their orbits in a magnetic field, in our DFT code (6 atoms): 241 s on 16 vCPUs (AMD EPYC 9755)."]}